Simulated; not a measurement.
{"film": "amorphous In–Ga–Zn oxide (In:Ga:Zn = 1:4:1)", "defect": "an oxygen vacancy", "method": "Plane-wave PAW DFT in VASP 6.6.1, with the potentials In_d, Ga_d_GW, Zn, O and H, at 450 eV, in a periodic amorphous cell of about 72 metal atoms, made self-consistent at the one k-point (¼, ¼, ¼). Each run begins with a rough one in PBEsol, which in a charged cell gives a BRMIX warning, as it starts from neutral atoms. Every run is a single point at a structure that r²SCAN relaxed in our DFT code, in a cell that a learned potential had quenched. A defect's structure is a minimum from a search about one site. It needn't be the lowest there, nor its charge the stable one. The cell has one defect for about 100 O, and a uniform background cancels any charge. Its O are matched to the perfect film's by the least movement, which also names any vacant site, and a distance from the defect is from the nearest of that site and its H. r²SCAN and LAK are meta-GGAs, and HSE06 is a screened hybrid. A shift is a core electron's binding energy, as XPS sees it, less its element's mean in the perfect cell. An initial-state shift has no hole, and is that of the depth of r²SCAN's 1s level, for the metals too. A shift with the hole comes from the cost in total energy of taking an electron from one atom's O 1s, In 3d, Ga 2p or Zn 2p shell and out of the cell, while the valence electrons relax, without spin, and the atoms and the other core electrons are held. That cost less the 1s level's depth is set against its mean over eight O, or two atoms of that metal, drawn at random from the perfect cell, and the difference is added to the initial-state shift. A defect's cell is aligned with the perfect one on the levels of the half of the atoms that lie furthest from the defect. The atoms described are any hydroxyl's O, the nearest metal to any H on metal and, where electrons are trapped, the nearby metal or pair of metals whose spheres gain most s electrons in r²SCAN. Beside an H, those must also match the metals that hold the electrons in our DFT code. If that leaves no O or no metal, the most changed one is added, which is that within 4 Å whose 1s level the defect moves most, up or down. In, Ga and Zn count as bonded to O within 2.65, 2.35 and 2.5 Å, and to H within 2.45, 2.2 and 2.25, and H to O within 1.3.", "film's_making": "The film is modelled by 8 cubic, periodic and stoichiometric cells of 174 atoms, with no surface and no hydrogen of their own. A learned potential cooled each from a melt, at 10 K/ps from 1,900 to 700 K, at no pressure. r²SCAN relaxed the cells to zero pressure, though a cube keeps a shear stress of about 1 GPa, and aged them: it put a vacancy (neutral, and +2) or a proton at each O, or a hydride beside each metal atom, relaxed, undid that and relaxed again, and kept any form that was over 0.04 eV lower with no O–O or metal–metal bond. A wider search can still find lower ones. A sputtered or ALD film isn't made so, and its structure may differ.", "known_errors": "An initial-state shift can have the wrong sign beside a defect: in our first 450 or so defects, r²SCAN's hole added 0.4 to 1.0 eV at a hydroxyl, and took 0.3 to 1.0 eV from a metal with trapped electrons, 0.2 ± 0.1 from a hydride's metal and 0.1 ± 0.2 from an O beside a vacancy. Beside a charged defect that was alone, with no free carriers, the shifts would be roughly 0.2 eV higher for each positive charge and lower for each negative one, which can be 100% of them, and that isn't added. The few drawn atoms leave the zero of the shifts with a hole unsure by about 0.04 eV, or 8% of a shift of 0.5 eV. In five defects' cells, a cutoff of 600 eV or four k-points moved r²SCAN's shifts by at most 0.01 eV, or 2% of their mean size. Between gases, such shifts were within about 5% of those of PySCF with all electrons, though each metal had only two or three gases. No larger cell was tried, and no second code has repeated a film.", "lab_check": "Against hydroxyls' measured O 1s shifts in eight crystalline hydroxides and oxyhydroxides, r²SCAN's were 14% (0.16 eV) off on average, mostly too small, which passes our bar of 25%. LAK's and HSE06's were 12% off. In amorphous InGaZnO₄, ZnGa₂O₄ and ZnAl₂O₄, seven separations of O 1s from a metal's line, less the same in that metal's own oxide, were 92% (0.23 eV) off in r²SCAN, which misses that bar, though the sources themselves scatter by 0.1 to 0.3 eV. The shifts of metal–metal bonds in GaSe and InSe had the right sign and were 33% too small, but are too few for a test. No shift at a vacancy or a hydride was checked.", "series": "XPS shifts: oxygen vacancies in amorphous In–Ga–Zn oxide (In:Ga:Zn = 1:4:1)", "cell": {"name": "cell 5, site 85", "atoms_with_no_defect": "In12 Ga48 Zn12 O102", "side_Å": 12.86, "film's_density_g/cm³": 5.53}, "charge": "0", "metals_about_the_vacant_site_in_the_perfect_film": "InGa2", "atoms_within_4_Å_of_the_defect_or_described_below,_by_their_numbers_in_this_cell,_xyz_in_Å": "the vacant site: 0.00 0.00 0.00; Ga 18: 1.63 -0.65 -0.28; In 2: -1.26 -1.32 -0.15; Ga 16: -0.33 2.22 1.26; O 113: 1.23 2.36 0.34; O 133: -0.27 0.99 2.61; O 156: -2.27 -0.56 1.60; O 148: -2.37 0.04 -1.66; O 78: 2.54 -0.13 1.48; O 93: -2.01 2.22 0.40; O 99: 1.91 -2.44 0.45; Ga 39: -2.35 1.85 -1.35; O 88: -0.77 -3.04 1.06; O 83: 2.03 -1.64 -2.03; Ga 25: 1.47 0.41 2.98; O 82: 3.12 0.80 -0.91; O 118: 0.53 -1.39 3.05; Ga 49: -1.23 -0.73 3.10; Ga 45: 0.81 -2.80 1.91; O 117: 1.43 1.04 -3.28; Zn 64: -3.18 1.09 1.69; O 87: -1.26 2.53 -2.64; O 166: -2.37 -2.85 -1.33; In 4: 0.94 -1.03 -3.71; Ga 34: 2.64 1.93 -2.27; Ga 56: 1.78 -3.40 -1.13", "atoms": [{"line": "O 1s of atom 133", "is": "the most changed O within 4 Å", "neighbours_(and_how_many_O_each_metal_has)": "Ga at 1.82 Å (4 O), Ga at 1.87 Å (5 O), Ga at 2.03 Å (5 O)", "from_the_defect_Å": 2.81, "in_the_perfect_film": "Ga at 1.85 Å (5 O), Ga at 1.87 Å (5 O), Ga at 1.99 Å (5 O)", "moved_from_there_Å": 0.12, "initial-state_shift_in_r²SCAN_eV": -0.41, "of_which_the_change_from_the_perfect_film_eV": 0.24, "shift_with_the_hole_eV": {"r²SCAN": -0.27, "LAK": -0.26, "HSE06": -0.29}}, {"line": "In 3d of atom 2", "is": "a metal with a share of the trapped electrons", "neighbours": "O at 2.15, 2.16, 2.23 and 2.32 Å; nearest metal Ga at 2.97 Å", "from_the_defect_Å": 1.83, "in_the_perfect_film": "O at 2.11, 2.12, 2.17, 2.18, 2.27 and 2.55 Å; nearest metal Ga at 3.30 Å", "moved_from_there_Å": 0.46, "s_electrons_gained_in_r²SCAN": 0.12, "initial-state_shift_in_r²SCAN_eV": 0.07, "of_which_the_change_from_the_perfect_film_eV": 0.11, "shift_with_the_hole_eV": {"r²SCAN": -0.54, "LAK": -0.53, "HSE06": -0.59}}, {"line": "Ga 2p of atom 18", "is": "a metal with a share of the trapped electrons", "neighbours": "O at 1.96, 2.05, 2.05 and 2.16 Å; nearest metal Ga at 2.88 Å", "from_the_defect_Å": 1.78, "in_the_perfect_film": "O at 1.87, 1.94, 1.98, 2.00 and 2.05 Å; nearest metal Ga at 2.92 Å", "moved_from_there_Å": 0.18, "s_electrons_gained_in_r²SCAN": 0.11, "initial-state_shift_in_r²SCAN_eV": 0.28, "of_which_the_change_from_the_perfect_film_eV": 0.33, "shift_with_the_hole_eV": {"r²SCAN": -0.39, "LAK": -0.36, "HSE06": -0.42}}], "other_atoms_within_4_Å": {"columns": "the atom (and its neighbours), its distance from the defect in Å, its initial-state shift in r²SCAN, and the change in that from the perfect film, in eV", "rows": ["Ga 16 (4 O, was 5 O) 2.57 -0.20 0.14", "O 113 (InGa2) 2.68 -0.60 0.22", "O 156 (InGaZn) 2.83 -0.49 0.04", "O 148 (InGa2) 2.90 0.24 -0.07", "O 78 (InGa3) 2.94 0.00 0.02", "O 93 (Ga2Zn) 3.02 0.55 0.22", "O 99 (Ga3) 3.13 -0.34 0.02", "Ga 39 (4 O) 3.28 0.11 0.06", "O 88 (InGaZn) 3.30 -0.80 -0.18", "O 83 (In2Ga2, was InGa2) 3.30 -0.26 0.06", "Ga 25 (5 O) 3.34 -0.45 0.03", "O 82 (InGa3) 3.35 0.42 -0.08", "O 118 (Ga3) 3.40 -0.34 0.07", "Ga 49 (5 O) 3.41 -0.22 0.14", "Ga 45 (4 O) 3.48 -0.50 0.02", "O 117 (InGaZn) 3.73 -0.34 0.09", "Zn 64 (4 O) 3.77 0.26 0.08", "O 87 (InGa2) 3.87 0.43 -0.10", "O 166 (InGa2) 3.93 -0.31 -0.11", "In 4 (5 O) 3.96 -0.35 0.01", "Ga 34 (4 O) 3.98 -0.06 -0.01", "Ga 56 (5 O) 4.00 -0.45 0.01"]}, "initial-state_shifts_in_r²SCAN_of_the_cell's_101_O": {"mean_change_from_the_perfect_film_of_the_14_within_4_Å_eV": 0.03, "greatest_eV": {"here": 1.19, "at_the_same_sites_in_the_perfect_film": 1.21}, "number_over_+0.8_eV": {"here": 3, "at_the_same_sites_in_the_perfect_film": 3}}, "mean_seconds_for_one_hole_on_16_vCPUs,_with_the_last_two_starting_from_r²SCAN's_orbitals": {"the start in PBEsol": 249, "r²SCAN": 423, "LAK": 458, "HSE06": 3004}, "run_times": ["r²SCAN ground state, with core levels and field gradients, in VASP, 2 runs (173 to 174 atoms): 490 to 896 s each on 16 vCPUs (AMD EPYC, Intel Xeon).", "single points with a core hole in r²SCAN, then LAK, then HSE06, in VASP, 3 runs (173 atoms): 3,531 to 5,196 s each on 16 vCPUs (AMD EPYC, Intel Xeon).", "LAK ground state, with core levels and field gradients, in VASP (173 atoms): 847 s on 16 vCPUs (Intel Xeon).", "HSE06 ground state, with core levels and field gradients, in VASP (173 atoms): 3,605 s on 16 vCPUs (Intel Xeon)."]}